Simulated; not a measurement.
{"formula": "MgMnNi4", "space_group": "F-43m", "property": "plasma frequency and Fermi velocity", "method": {"name": "r²SCAN", "program": "The DFT code and BoltzTraP2 26.3.1", "known_error": "In our tests on 28 metals, its plasma frequencies missed the measured ones by 13% in the median and were mostly too high, most of all in the magnets Fe and FeSn, at 1.7 and 2.6 times the measured."}, "notes": ["BoltzTraP2 interpolated the bands from 256 irreducible k-points. The sums over the Fermi surface are at 300 K, without spin–orbit coupling. The plasma frequency is Drude's, unscreened. All electrons are taken to have one mean free path λ, which isn't calculated. Correlations that make electrons heavier are left out.", "These are the figures of the magnetic order that is given, and can change much with that order.", "The remaining notes are on the crystal's structure and ground state.", "r²SCAN can give a metal moments that are too large, or that the real one lacks, and can choose the wrong order."], "structure": {"cell": {"a": 6.675}, "sites": [["Mg", "4a", 0, 0, 0], ["Mn", "4c", 0.25, 0.25, 0.25], ["Ni", "16e", 0.625, 0.625, 0.625]], "relaxed_in": "r²SCAN", "starting_structure": "a calculated one from the Alexandria database"}, "values": {"plasma_frequency_eV": 4.45, "rms_fermi_velocity_1e5_m_per_s": 3.47, "resistivity_times_mean_free_path_1e-16_ohm_m2": 11.9, "spin_polarisation_of_current_percent": 65}, "ground_state": {"method": "r²SCAN", "program": "dft", "energy_above_hull_meV_per_atom": 36, "magnetic_order": "ferromagnetic"}, "notes_on_the_results": {"notes": ["The mean plasma frequency is 4.05 eV for the majority spin and 1.85 eV for the minority spin, which add in squares. In these sums the two spins have 0.16 and 0.62 states per eV and atom, with root-mean-square velocities of 6.92 and 1.62 × 10⁵ m/s. With one relaxation time, the current's spin polarisation is 65%, in favour of the majority spin."]}, "run_times": {"this_property": ["r²SCAN single point with band energies, 2 runs (6 atoms, 11×11×11 k-mesh, spin-polarised): 21 s (bands at 45 k-points) and 26 s (bands at 104 k-points) on 4 vCPUs (AMD EPYC).", "r²SCAN single point with band energies, 3 runs (6 atoms, 11×11×11 k-mesh, spin-polarised): from 15 s (bands at 256 k-points) to 21 s (bands at 320 k-points) on 16 vCPUs (AMD EPYC), summing to 55 s.", "BoltzTraP2, band interpolation and Boltzmann transport, 3 runs (6 atoms, 12 bands): from 19 s (256 irreducible k-points) to 25 s (104 irreducible k-points) on 4 vCPUs (AMD EPYC), summing to 66 s.", "Together these used 22 vCPU-minutes."]}}